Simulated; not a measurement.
{"formula": "K3Cu2Cl6", "space_group": "Immm", "property": "magnetic ground state among collinear orders", "method": {"name": "r²SCAN+rVV10", "program": "dft", "known_error": "On oxides and halides that come out as metals without a U in our tests, it told rightly whether a magnet has a net moment or is an antiferromagnet in 25 of 44, and gave moments to 32 of 38 that have no magnetic order. Its competing phases and elements may have used any of our builds. Put on one zero, their energies agreed within 0.13 meV per atom in nine of ten, but about one magnetic run in fifty ended in another state."}, "notes": ["The moments are spins alone, and a site's is that within a sphere whose radius is about 0.4 of its atom's shortest bond.", "A label such as Cl2 counts that element's sites, in the structure's order.", "Without a U, r²SCAN+rVV10 can turn an insulating oxide or halide with moments into a metal.", "r²SCAN+rVV10 can give a metal moments that are too large, or that the real one lacks, and can choose the wrong order."], "caution": "Some of these results are doubtful; see the notes after them.", "structure": {"cell": {"a": 4.634, "b": 4.685, "c": 24.95}, "sites": [["K", "2a", 0, 0, 0], ["K", "4i", 0, 0, 0.1794], ["Cu", "4i", 0, 0, 0.3987], ["Cl", "4i", 0, 0, 0.3031], ["Cl", "4j", 0.5, 0, 0.0846], ["Cl", "4j", 0.5, 0, 0.4179]], "relaxed_in": "r²SCAN+rVV10", "starting_structure": "a calculated one from the Alexandria database"}, "values": {"magnetic_order": "antiferromagnetic", "kind_of_order_is_decided_in_this_method": true, "net_moment_μB_per_formula_unit": 0.0, "site_moments_μB": {"Cu": [0.22, -0.22], "Cl2": [0.04, -0.04]}, "list_of_orders": [{"order": "the ground state's order (spins opposed in half of the Cu–Cu pairs at 4.66 Å and all at 5.06 Å)", "energy_meV_per_magnetic_atom": -11.2}, {"order": "spins opposed in half of the Cu–Cu pairs at 4.66 Å and none at 5.06 Å", "energy_meV_per_magnetic_atom": -11.1}, {"order": "parallel spins", "energy_meV_per_magnetic_atom": 0}]}, "ground_state": {"method": "r²SCAN+rVV10", "program": "dft", "energy_above_hull_meV_per_atom": 0}, "notes_on_the_results": {"notes": ["By their coarse meshes of k-points, the list's energies can be several meV off.", "The crystal's structure is within 0.1 Å of space group I4/mmm.", "The crystal's relaxation began in space group C2/m with 11 atoms in the primitive cell, and ended within 0.03 Å of the higher symmetry of space group Immm.", "Spins are opposed in all of the Cu–Cu pairs at 4.63 Å and in none at 4.68 Å. The spins form (1 0 −1) layers 0.9 to 3.6 Å apart, two up and two down. The pairs that Cl bridges at over 140° are Cu–Cl–Cu at 4.63 Å (157°), all opposed; and Cu–Cl–Cu at 4.68 Å (160°), all parallel.", "This is the lowest state found from 14 collinear starts. The list's distances and energies, per Cu, are from rougher runs with fewer k-points, on the structure relaxed from parallel spins. With the two compared states relaxed and with the full k-points, this state lies 9.9 meV per Cu below the state without moments."]}}